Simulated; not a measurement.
{"formula": "LuNbO4", "space_group": "P2/c", "property": "point defect", "of": {"defect": "Lu on Nb's site"}, "method": {"name": "HSE06 supercell at one k-point, with the atoms held where r²SCAN left them after a search in PBEsol, and corrected for its size", "program": "VASP 6.6.1, with our DFT code for the band gap and the permittivities, and pydefect 0.10.1 for the correction"}, "notes": ["Charges from +4 to −2 were calculated, in a supercell of 96 atoms whose images lie 10.7 Å apart. There, at one mean-value k-point, away from Γ, VASP relaxed 26 defect structures with PBEsol, and then, with r²SCAN, the best at each charge that the defect held. A relaxation stops, often at its first step in the second functional, once it is predicted to gain under 4 meV more in the first or 8 meV in the second, and that gain is counted. One that runs out of steps may have up to 50 meV left. The size correction (after Kumagai and Oba) uses a static permittivity of 15 to 23 by axis.", "Each charge's spin was chosen at a k-point that splits degenerate levels, and in PBEsol unless another came close there, so a higher one may be the true one. This Lu has no valence electron left to give once the defect's charge is −2, so at +2 the further holes are on the host's atoms. Only the nearest neighbours are listed, so longer bonds may be left out.", "The remaining notes are on the crystal's structure and ground state.", "In a wide-gap oxide of Ti, V, Nb, Ta, Mo or W, the gap in r²SCAN is typically 0 to 15% below the measured edge of absorption, by our tests."], "caution": "Some of these results are doubtful; see the notes after them.", "values": {"host_band_gap_eV": 4.97, "stable_charges": [0, -1, -2], "further_charges_may_be_stable": true, "transition_levels": [{"charges": "0/-1", "above_valence_band_eV": 1.09, "below_conduction_band_eV": 3.88}, {"charges": "-1/-2", "above_valence_band_eV": 1.21, "below_conduction_band_eV": 3.76}]}, "structure": {"cell": {"a": 5.051, "b": 5.358, "c": 5.246, "beta": 95.29}, "sites": [["Lu", "2e", 0, 0.2409, 0.25], ["Nb", "2f", 0.5, 0.7088, 0.25], ["O", "4g", 0.2503, 0.0744, 0.5891], ["O", "4g", 0.2605, 0.4403, 0.9799]], "relaxed_in": "r²SCAN", "starting_structure": "a calculated one from the Materials Project"}, "ground_state": {"method": "r²SCAN", "program": "our DFT code", "energy_above_hull_meV_per_atom": 0, "magnetic_order": "none"}, "notes_on_the_results": {"notes": ["VASP then ran HSE06 on five of the defect's structures and on the perfect cell, with the atoms held. Those are the states that were stable in r²SCAN or might become so, and the hybrid hasn't tested any other charge. The valence-band top is the perfect cell's highest level, moved by r²SCAN's step from its k-point to the true top, and the gap of 5.0 eV is HSE06's by our DFT code.", "A carrier is widely spread in the hybrid. In so small a cell its exchange with itself and the size correction then make its level too deep, so that isn't settled.", "A charge of +1 or +2 isn't counted, since its last carriers are probably the band's own, which only so small a cell holds near the defect.", "As the Fermi level rises through the gap, the defect's charge seems to go from +2 to +1, then 0, then −1, then −2. (+2/+1) isn't settled, and came out 0.03 eV above the valence-band top and 4.94 eV below the conduction-band bottom. (+1/0) isn't settled, and came out 0.12 eV above the valence-band top and 4.85 eV below the conduction-band bottom. (0/−1) lies 1.09 eV above the valence-band top and 3.88 eV below the conduction-band bottom. (−1/−2) lies 1.21 eV above the valence-band top and 3.76 eV below the conduction-band bottom.", "Counting from the valence-band top, the study from r²SCAN's energies, in the same gap, has (0/−1) at 1.15 eV; (−1/−2) at 1.30 eV.", "At a charge of −2, it has 6 O at 2.10 to 2.42 Å, where Nb had 6 O at 1.86 to 2.29 Å. At a charge of −1, with one unpaired electron and 64% of the atoms' spin on one O, it has 6 O at 2.08 to 2.40 Å, where Nb had 6 O at 1.86 to 2.29 Å. At a charge of 0, with two unpaired electrons and 67% of the atoms' spin on two O, it has 6 O at 2.11 to 2.32 Å, where Nb had 6 O at 1.86 to 2.29 Å. At a charge of +1, with three unpaired electrons and 52% of the atoms' spin on three O, it has 6 O at 2.10 to 2.30 Å, where Nb had 6 O at 1.86 to 2.29 Å. At a charge of +2, it has 6 O at 2.09 to 2.19 Å, where Nb had 6 O at 1.86 to 2.29 Å, and 2 O atoms have moved 1.0 Å off their sites, and two O have formed a bond of 1.50 Å.", "At a charge of −1, HSE06 leaves a force of 0.8 eV/Å, net of any in the perfect cell, on an atom, so that state might gain up to some tenths of an eV by relaxing. At a charge of +2 and +1 a carrier has a wide orbital, which in so small a cell gains up to 0.12 eV too much by exchange with itself, so it may be bound that much less.", "That near the valence-band top, and at so high a charge, (+2/+1) may not lie in the gap at all, given the error of the correction for the cell's size.", "The charge −1 is stable by only 0.06 eV, which is within this method's error, so it may not be stable at all. In such a compound of Nb, HSE06's gap may be too wide as well as too narrow, and the levels' depths err with it.", "Another form of this crystal is 5 meV per atom lower, so this one may be unstable to a distortion that this supercell can't hold."], "on_the_method": {"known_error": "This sort of defect wasn't checked systematically, but donors' levels deeper than 0.1 eV were 0.3 eV from measured ones on average, and anion vacancies' 0.5 eV."}}, "run_times": {"this_property": ["Our DFT code, r²SCAN single point (12 atoms, 72 k-points): 8 s on 4 vCPUs (Intel Xeon).", "Our DFT code, HSE06 single point with band energies (12 atoms, 40 k-points, bands at 3 k-points): 52 s on 16 vCPUs (AMD EPYC).", "Our DFT code, r²SCAN single point with band energies (12 atoms, 160 k-points, bands at 4 k-points): 13 s on 4 vCPUs (Intel Xeon).", "Our DFT code, r²SCAN DFPT Γ-point phonons, permittivity and Born charges with their ground state (12 atoms, 72 k-points, further k-points of its own for the field's response): 25 s on 16 vCPUs (AMD EPYC).", "pydefect, finite-size charge corrections, 31 runs: 2 to 4 s each on 4 vCPUs, summing to 78 s.", "Its runs, timed or not, include those on the perfect crystal, and the semilocal search for the defect's structures."]}}